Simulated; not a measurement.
{"fragment": "F2", "formula": "F2", "face": "θ-CuAl₂(101)", "about": "Part of a network of reactions for the thermal atomic layer deposition of CuAl2 on itself. The slab was cut from the crystal at rev-vdW-DF2's lattice (a = 6.044, c = 4.870 Å), and is 6.3 Å thick, with its lowest 42% of atoms held and Al and Cu outermost. In rev-vdW-DF2 its surface energy is 20% above that of the lowest face that was tried, (001), at chemical potentials midway between those of the film's equilibria with its two neighbouring solids. In rev-vdW-DF2's tests of this slab with Cl, CO and an adatom, a finer k-mesh than the energies' moved an energy of adsorption by up to 0.03 eV (2.5%), a wider cell (where the site was the same) by 0.01 eV (1.1%), and more held layers by 0.11 eV (10.4%), where the percentages are of those energies' mean size. By rev-vdW-DF2's static energies this ending would take up more Al even at the film's Al-poor limit, so a lone fragment here binds to a face that would probably be partly covered. The film is taken to be this form of the crystal, though it may grow in another, or be amorphous.", "method": "Plane-wave PAW DFT. rev-vdW-DF2 made the structures and vibrations, from starts that learned potentials proposed, and r²SCAN+rVV10, optB88-vdW and RPBE are single points on those structures. optB88-vdW is close kin to rev-vdW-DF2, so their agreement shows little, and RPBE has no dispersion, so it binds large fragments too weakly. A star marks what is adsorbed. Each fragment is alone in its cell on a clean face, where a film that grows is crowded and rough. Energies are electronic, with no zero-point energy unless they say so. The slab is Al48Cu24, with its lowest 30 atoms held, in a cell of 1.41 nm² by 22.5 Å, with a dipole correction. Its k-mesh is 2×2 shifted for structures and 3×3 shifted for energies, which are extrapolated from a Gaussian smearing of 0.2 eV. Each energy had a search for lower electronic states. rev-vdW-DF2's also tested for a magnet, and the other methods have spin only where it found one. Free molecules and solids were relaxed in rev-vdW-DF2 too, in cells and meshes of their own, and each method has one cutoff for them and the slab. Atoms count as bonded within 1.22 times the sum of their covalent radii plus 0.1 Å, and hollows of different stacking aren't told apart. Wavenumbers are with the slab held still, so by the reduced mass the stretch of a bond to one of its atoms is too low, by up to about half where that atom is much the lighter.", "search": "The learned potential PET-MAD relaxed 40 starts, which were made by docking it at random sites. Another learned potential relaxed 48 more starts. DFT relaxed 2 of the proposed structures.", "known_errors": ["Against 9 binding energies of H, O and small molecules on Ru, Rh and Ir, derived from measurements, the mean absolute error was 0.33 eV (29% of the mean size) in rev-vdW-DF2, 0.49 (43%) in r²SCAN+rVV10, 0.33 (29%) in optB88-vdW and 0.29 (25%) in RPBE. In rev-vdW-DF2, all of them were too strong. RPBE's error is mostly that of NH₃ and two alkanes, which it binds too weakly or not at all. In rev-vdW-DF2, 7 differences between them of over 0.2 eV (0.61 on average) were 25% off, and 100% had the right sign. So rev-vdW-DF2 missed our pass mark (0.2 eV and 25%, with differences under 50% off and 85% right in sign). Trends between faces are barely tested. No measured case had a halogen, a precursor or a large ligand, or was on Mo or a compound.", "A random 75 early fragments were searched again, about three times as hard and from another seed. In rev-vdW-DF2 that found a state over 0.1 eV lower (3% of a mean formation energy) in 6 of them, by at most 0.8 eV. The larger ones among them had had about 50 to 65 starts on PET-MAD, where later ones have 112."], "first_starts_that_became_something_else_on_PET-MAD": {"2 F*": 40}, "outcome": "No minimum was found in which it stays whole. In rev-vdW-DF2 the lowest of its starts relaxed to 2 F*.", "run_times": ["a search for a fragment's poses with the learned potential PET-MAD (74 atoms): 135 s on 16 vCPUs (AMD EPYC).", "relaxations with a learned potential, and not DFT (74 atoms): 15 s on one shared H100.", "rev-vdW-DF2 relaxation of a slab, 3 runs (72 to 74 atoms): 53 to 289 s each on 16 vCPUs (AMD EPYC, Intel Xeon).", "rev-vdW-DF2 single point on a slab, with a search for lower electronic states, 2 runs (72 atoms): 18 to 276 s each on 16 vCPUs (AMD EPYC, Intel Xeon).", "r²SCAN+rVV10 single point on a slab, with a search for lower electronic states (72 atoms): 152 s on 16 vCPUs (Intel Xeon).", "optB88-vdW single point on a slab, with a search for lower electronic states (72 atoms): 28 s on 16 vCPUs (AMD EPYC).", "RPBE single point on a slab, with a search for lower electronic states (72 atoms): 21 s on 16 vCPUs (AMD EPYC)."]}